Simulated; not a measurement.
{"formula": "CuAsS2", "space_group": "Pnma", "property": "band gap", "method": {"name": "HSE06, without phonons or spin–orbit coupling, but for the values that name the coupling", "program": "dft", "known_error": "In our tests on 80 compounds of Cu or Ag, HSE06 missed the measured gap by 0.35 eV on average, and was usually too narrow."}, "notes": ["HSE06's band edges were sought on its k-mesh, at points where the ground state's bands lie at or near their edges, and where its own levels pointed to a narrower gap. So a place that symmetry doesn't fix is usually taken from those bands, and is only rough.", "Coordinates of k are in the reciprocal axes of the conventional cell."], "structure": {"cell": {"a": 5.885, "b": 3.595, "c": 14.305}, "sites": [["Cu", "4c", 0.2448, 0.25, 0.1765], ["As", "4c", 0.2477, 0.25, 0.9298], ["S", "4c", 0.1208, 0.25, 0.5969], ["S", "4c", 0.3635, 0.25, 0.3265]], "relaxed_in": "r²SCAN+rVV10", "starting_structure": "a calculated one from the Alexandria database"}, "values": {"band_gap_eV": 1.16, "gap_type": "indirect", "valence_top_at": "near k = (0.06, 0, 0)", "conduction_bottom_at": "near k = (0.21, 0, 0)", "least_direct_gap_eV": 1.2, "least_direct_gap_at": "near k = (0.17, 0, 0)", "band_gap_with_spin_orbit_eV": 1.15}, "ground_state": {"method": "r²SCAN+rVV10", "program": "dft", "energy_above_hull_meV_per_atom": 47, "band_gap_eV": 0.49, "magnetic_order": "none"}, "notes_on_the_results": {"notes": ["At their nearest, the two edges' k-points lie 0.15 Å⁻¹ apart.", "The gap with spin–orbit coupling is HSE06's, less the 0.01 eV that the coupling takes from the gap in r²SCAN on this structure."]}, "run_times": {"this_property": ["HSE06 single point with band energies (16 atoms, 64 k-points, bands at 3 k-points): 71 s on 16 vCPUs (AMD EPYC).", "r²SCAN single point, 2 runs (16 atoms): 16 s (30 k-points) and 33 s (140 k-points) on 4 vCPUs (AMD EPYC).", "r²SCAN single point with band energies, 2 runs (16 atoms, 84 k-points): 15 s (bands at 108 k-points) and 17 s (bands at 38 k-points) on 16 vCPUs (AMD EPYC).", "r²SCAN single point with band energies (16 atoms, 84 k-points, bands at 20 k-points): 33 s on 4 vCPUs (AMD EPYC).", "r²SCAN+SOC single point with band energies (16 atoms, 48 k-points, with a search for the band edges over many further k-points): 22 s on 16 vCPUs (AMD EPYC).", "Together these used 39 vCPU-minutes.", "Of these, the runs added for a study of the band edges with spin–orbit coupling (methods run: r²SCAN, r²SCAN+SOC) used 20 vCPU-minutes.", "A calculation may also rest on runs that weren't added for it."]}}